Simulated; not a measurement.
{"material": "amorphous SiO₂/largely crystalline HfO₂ with an oxide layer of 75% Nb and 25% Ta", "family": "dipole layers between amorphous silica and largely crystalline hafnia", "design": {"dopant": "Ta", "codopant": "Nb", "share": 75}, "added_cations_1e14_per_cm2": {"Nb": 5.44, "Ta": 1.81}, "method": "Learned potentials made this structure. NEP89 quenched the two films, and PET-MAD relaxed them, and then, with every mass set to 25 u, melted the middle of the stack at 5000 K, held it at 3200 K for 4.5 ps, cooled it to 1400 K in 9 ps and then to 100 K, and relaxed it. r²SCAN at 500 eV (PAW, Γ point, dipole correction) then relaxed it for up to 12 steps, towards 0.12 eV/Å. Atoms tagged 0 stayed where the potentials put them, and those tagged 2 moved as one body. The undoped stacks' and crystalline oxides' values were calculated beforehand in the DFT code, with the same PAW files. A threshold shift is the vacuum step of a blank, which is the same stack with a layer of HfO₂, less this stack's.", "check_against_measurements": "This method missed its check: for six elements, differences between mean shifts were 0.32 V off, where 0.25 was allowed and predicting no change gives 0.44. That supports a large change's direction, and not its size. The other quantities are unchecked. No measured shift was compared for Nb.", "limits": "There is no silicon channel, gate metal or fixed charge, and the layer was put at the interface by hand. The potentials have no explicit long-range electrostatics. PET-MAD's energies favour large dipoles more than r²SCAN's do, so it probably exaggerates differences between layers. The slab's free faces can set its gap. The melt's height is fixed by an assumed volume for each oxide, which the added thickness mostly repeats.", "note": "This is one small glass. Its step scatters from glass to glass by 0.6 to 1.2 V, depending on the layer, so only the mean of many is a prediction. A state's shares are as the DFT code divides it among the atoms, and another division would give other shares.", "zero_of_the_shifts": "The blank only adds HfO₂ to HfO₂, which should shift nothing, yet its vacuum step lies 0.26 ± 0.05 V from that of the stack with no layer, for an unknown cause. So the zero of these shifts is unsure by about that much, and those from the blank were mostly more negative than the measured ones.", "threshold_shift_of_all_cells_V": {"mean": -0.292, "standard_error": 0.065, "cells": 128, "mean_from_the_stack_with_no_layer": -0.027}, "r2SCAN": {"vacuum_step_hafnia_less_silica_eV": -0.931, "slab_gap_eV": 3.51, "highest_filled_state_shares": {"O": 0.96, "Si": 0.0, "Hf": 0.04, "Nb": 0.0, "Ta": 0.0}, "lowest_empty_state_shares": {"O": 0.29, "Si": 0.0, "Hf": 0.05, "Nb": 0.63, "Ta": 0.03}, "threshold_shift_V": -0.346, "largest_force_left_eV_per_angstrom": 0.065, "dopants": {"Nb": {"effective_coordination_number": 4.6, "oxygen_bond_angstrom": 1.917, "share_of_its_oxygens_on_Si": 0.22, "share_of_its_oxygens_on_Hf": 0.44}, "Ta": {"effective_coordination_number": 5.3, "oxygen_bond_angstrom": 1.942, "share_of_its_oxygens_on_Si": 0.09, "share_of_its_oxygens_on_Hf": 0.45}}, "Si_O_Si_bridges": 44, "oxygens_on_one_Si": 8, "O_O_bonds": 0}, "structure_from_the_learned_potentials": {"cell_angstrom": [10.5, 10.5, 30.0], "elements": "O O O O O O Si O Si Si Si O O O O O Si Si Si O O O O O O Si Si Si O O O Si O O O O Si O O O O Si O O O O Si Si O O Si Si O O Si O O O O O Si Si Si Si O O O Si O O O Si O O Hf O O Hf Hf Hf O O O Hf O O O O Hf O O O Hf O O Hf O O O O Hf O Hf O O Hf O O O O O O Hf Hf Hf O Hf Hf O O O Hf Hf O Hf O O O Hf O Hf O O O O O O O O Hf Hf O O Hf O O O O O O O O O Nb O O O O Nb Nb O Nb O Ta O Nb Ta O O O O Nb", "tags": "0100011001001011101011011001110111101000011011110111000011000001101010102222111211211221221221212221112212222111221111111222111212112121212222111111111111111111111111111111", "positions_angstrom": [[2.609, 7.785, 8.373], [7.26, 4.441, 11.073], [5.663, 5.964, 8.59], [4.306, 8.141, 6.425], [8.296, 1.01, 6.262], [7.065, 6.68, 12.502], [8.775, 0.714, 9.618], [8.242, 5.737, 7.585], [5.286, 4.387, 8.524], [9.87, 3.932, 11.88], [10.488, 8.053, 6.539], [6.395, 3.799, 7.515], [3.342, 3.93, 12.972], [2.153, 3.563, 5.805], [5.394, 3.416, 9.809], [1.443, 9.818, 9.547], [2.153, 4.594, 12.072], [8.825, 5.439, 6.099], [1.293, 8.252, 9.169], [3.838, 4.085, 7.862], [5.314, 0.327, 10.66], [2.186, 6.176, 12.429], [0.274, 1.742, 6.095], [7.845, 2.02, 10.118], [4.188, 0.434, 13.008], [6.728, 1.001, 6.592], [0.624, 3.317, 6.339], [2.662, 10.322, 13.025], [7.769, 6.758, 9.922], [9.907, 0.534, 10.783], [6.477, 1.127, 8.22], [6.071, 10.478, 9.296], [0.783, 3.94, 12.648], [7.638, 10.007, 9.622], [6.02, 2.345, 12.08], [6.797, 8.0, 7.609], [1.003, 3.443, 9.494], [1.538, 8.068, 6.021], [9.853, 0.628, 8.29], [2.889, 5.972, 6.35], [6.051, 10.086, 6.168], [1.55, 7.63, 12.118], [1.478, 1.898, 9.644], [4.785, 4.361, 5.445], [1.763, 0.601, 11.915], [2.091, 4.317, 10.422], [3.977, 4.267, 14.465], [1.037, 0.578, 10.466], [9.567, 6.902, 5.801], [10.095, 3.613, 10.295], [5.531, 0.783, 12.195], [7.862, 5.916, 11.315], [9.976, 4.324, 5.769], [4.895, 9.647, 8.49], [7.15, 6.618, 8.402], [6.222, 2.207, 5.608], [0.147, 8.179, 12.735], [1.195, 7.47, 10.547], [7.487, 4.775, 5.336], [0.604, 3.731, 7.894], [3.409, 4.463, 6.328], [5.507, 8.925, 7.171], [6.265, 3.812, 5.894], [6.667, 3.005, 10.73], [2.671, 8.753, 12.557], [0.049, 7.833, 8.191], [9.047, 2.698, 12.577], [2.859, 7.511, 6.79], [9.316, 5.477, 11.919], [9.984, 9.557, 6.19], [7.186, 4.931, 17.421], [9.77, 0.587, 6.683], [8.89, 3.654, 22.65], [1.898, 8.905, 22.657], [7.141, 10.318, 23.135], [3.641, 1.259, 24.664], [0.075, 7.513, 20.788], [3.526, 0.851, 19.358], [1.872, 3.376, 20.594], [5.392, 2.406, 24.238], [1.071, 7.115, 14.788], [3.855, 7.503, 20.476], [3.646, 8.95, 24.615], [0.123, 0.862, 19.266], [5.948, 7.432, 15.555], [1.894, 6.183, 22.847], [7.144, 6.509, 24.659], [0.179, 10.043, 20.941], [7.142, 5.068, 23.134], [1.893, 3.655, 22.653], [7.171, 7.507, 20.742], [5.396, 3.652, 22.651], [3.642, 10.318, 23.139], [7.151, 10.079, 20.949], [8.892, 8.903, 22.653], [5.07, 1.58, 16.639], [0.144, 6.509, 24.662], [5.391, 0.931, 22.85], [7.143, 1.26, 24.66], [4.525, 2.956, 15.278], [7.21, 6.006, 19.163], [8.997, 7.235, 18.932], [8.892, 2.406, 24.235], [3.644, 3.701, 24.609], [5.96, 7.693, 18.563], [1.895, 7.654, 24.239], [1.893, 0.933, 22.849], [0.142, 1.261, 24.662], [3.645, 6.507, 24.66], [3.585, 4.797, 21.037], [7.676, 1.998, 14.878], [0.503, 0.872, 17.166], [0.143, 10.32, 23.138], [3.643, 5.068, 23.133], [8.857, 8.678, 20.51], [0.106, 2.296, 20.865], [7.269, 0.86, 19.119], [5.31, 3.46, 20.484], [5.259, 5.101, 19.24], [3.672, 2.26, 20.879], [7.162, 4.778, 20.915], [5.394, 7.655, 24.235], [1.893, 2.406, 24.237], [0.142, 8.951, 24.613], [5.542, 8.73, 20.442], [3.598, 10.001, 20.966], [2.856, 5.077, 15.368], [8.893, 0.93, 22.847], [1.892, 8.694, 20.538], [5.391, 8.903, 22.65], [4.989, 8.424, 16.918], [9.61, 3.474, 16.651], [5.394, 6.18, 22.845], [8.975, 2.037, 19.017], [7.14, 8.952, 24.61], [3.294, 0.725, 17.187], [7.143, 3.702, 24.611], [7.004, 2.282, 20.525], [0.14, 3.702, 24.608], [0.143, 5.07, 23.135], [8.894, 7.655, 24.238], [8.894, 6.182, 22.847], [9.457, 10.285, 14.098], [8.888, 3.394, 20.543], [5.504, 10.195, 16.196], [8.542, 7.453, 14.76], [1.828, 7.147, 19.237], [1.863, 9.904, 18.915], [6.994, 1.926, 17.308], [1.848, 1.969, 19.148], [2.035, 4.715, 19.057], [2.044, 0.03, 14.533], [8.843, 10.044, 19.002], [0.062, 6.144, 19.337], [0.246, 8.996, 16.224], [2.91, 8.492, 16.432], [4.872, 2.286, 18.651], [9.079, 4.824, 19.153], [2.063, 6.573, 16.262], [6.85, 6.266, 14.373], [3.762, 6.484, 17.499], [1.729, 10.267, 16.45], [5.227, 5.274, 14.179], [3.486, 5.959, 19.321], [0.236, 4.877, 20.958], [7.931, 3.535, 16.397], [10.068, 8.411, 14.556], [0.652, 6.119, 17.332], [6.879, 0.12, 12.838], [7.797, 4.757, 14.799], [5.374, 10.198, 18.979], [8.359, 1.152, 13.489]]}, "structure_after_r2SCAN": {"cell_angstrom": [10.5, 10.5, 30.0], "elements": "O O O O O O Si O Si Si Si O O O O O Si Si Si O O O O O O Si Si Si O O O Si O O O O Si O O O O Si O O O O Si Si O O Si Si O O Si O O O O O Si Si Si Si O O O Si O O O Si O O Hf O O Hf Hf Hf O O O Hf O O O O Hf O O O Hf O O Hf O O O O Hf O Hf O O Hf O O O O O O Hf Hf Hf O Hf Hf O O O Hf Hf O Hf O O O Hf O Hf O O O O O O O O Hf Hf O O Hf O O O O O O O O O Nb O O O O Nb Nb O Nb O Ta O Nb Ta O O O O Nb", "tags": "0100011001001011101011011001110111101000011011110111000011000001101010102222111211211221221221212221112212222111221111111222111212112121212222111111111111111111111111111111", "positions_angstrom": [[2.609, 7.785, 8.373], [7.298, 4.494, 11.027], [5.663, 5.964, 8.59], [4.306, 8.141, 6.425], [8.296, 1.01, 6.262], [7.155, 6.788, 12.416], [8.782, 0.726, 9.613], [8.242, 5.737, 7.585], [5.286, 4.387, 8.524], [9.947, 3.974, 11.858], [10.488, 8.053, 6.539], [6.395, 3.799, 7.515], [3.476, 3.966, 12.797], [2.153, 3.563, 5.805], [5.416, 3.427, 9.812], [1.43, 9.817, 9.527], [2.237, 4.633, 11.981], [8.825, 5.439, 6.099], [1.291, 8.248, 9.169], [3.838, 4.085, 7.862], [5.318, 0.386, 10.631], [2.286, 6.205, 12.362], [0.274, 1.742, 6.095], [7.881, 2.057, 10.077], [4.239, 0.481, 12.969], [6.728, 1.001, 6.592], [0.624, 3.317, 6.339], [2.728, 10.341, 12.935], [7.814, 6.798, 9.882], [9.917, 0.55, 10.777], [6.477, 1.127, 8.22], [6.074, 10.483, 9.291], [0.878, 3.99, 12.593], [7.641, 10.024, 9.631], [6.112, 2.371, 12.07], [6.797, 8.0, 7.609], [1.033, 3.453, 9.472], [1.538, 8.068, 6.021], [9.853, 0.628, 8.29], [2.889, 5.972, 6.35], [6.051, 10.086, 6.168], [1.617, 7.653, 12.089], [1.485, 1.903, 9.608], [4.785, 4.361, 5.445], [1.805, 0.631, 11.86], [2.142, 4.341, 10.34], [4.108, 4.352, 14.272], [1.044, 0.589, 10.438], [9.567, 6.902, 5.801], [10.138, 3.645, 10.272], [5.589, 0.816, 12.164], [7.936, 5.955, 11.266], [9.976, 4.324, 5.769], [4.895, 9.647, 8.49], [7.15, 6.618, 8.402], [6.222, 2.207, 5.608], [0.211, 8.233, 12.673], [1.215, 7.449, 10.53], [7.487, 4.775, 5.336], [0.604, 3.731, 7.894], [3.409, 4.463, 6.328], [5.507, 8.925, 7.171], [6.265, 3.812, 5.894], [6.717, 3.048, 10.709], [2.759, 8.785, 12.442], [0.049, 7.833, 8.191], [9.125, 2.738, 12.522], [2.859, 7.511, 6.79], [9.383, 5.514, 11.87], [9.984, 9.557, 6.19], [7.377, 5.213, 17.066], [9.77, 0.587, 6.683], [9.078, 3.861, 22.367], [2.085, 9.112, 22.374], [7.328, 10.525, 22.852], [3.828, 1.466, 24.381], [0.264, 7.708, 20.492], [3.706, 1.052, 19.1], [2.057, 3.568, 20.317], [5.58, 2.612, 23.955], [1.321, 7.335, 14.643], [4.03, 7.701, 20.201], [3.834, 9.157, 24.332], [0.282, 1.068, 19.035], [6.056, 7.574, 15.338], [2.081, 6.39, 22.564], [7.331, 6.716, 24.376], [0.374, 10.233, 20.672], [7.33, 5.275, 22.851], [2.081, 3.862, 22.37], [7.346, 7.704, 20.46], [5.583, 3.859, 22.368], [3.829, 10.524, 22.856], [7.333, 10.27, 20.675], [9.08, 9.11, 22.37], [5.253, 1.698, 16.402], [0.332, 6.716, 24.379], [5.579, 1.138, 22.567], [7.33, 1.467, 24.377], [4.676, 3.046, 15.06], [7.382, 6.198, 18.873], [9.167, 7.431, 18.652], [9.079, 2.613, 23.952], [3.831, 3.907, 24.326], [6.104, 7.874, 18.305], [2.082, 7.861, 23.956], [2.08, 1.139, 22.566], [0.33, 1.467, 24.379], [3.832, 6.714, 24.377], [3.772, 4.997, 20.76], [7.707, 2.058, 14.738], [0.643, 1.033, 16.956], [0.33, 10.526, 22.855], [3.83, 5.275, 22.85], [9.039, 8.861, 20.238], [0.282, 2.511, 20.602], [7.458, 1.044, 18.887], [5.488, 3.638, 20.217], [5.466, 5.271, 18.971], [3.848, 2.452, 20.63], [7.354, 4.979, 20.634], [5.581, 7.862, 23.952], [2.08, 2.612, 23.954], [0.329, 9.158, 24.33], [5.72, 8.926, 20.17], [3.776, 10.19, 20.68], [2.951, 5.128, 15.155], [9.08, 1.136, 22.564], [2.078, 8.86, 20.259], [5.578, 9.11, 22.368], [5.138, 8.616, 16.666], [9.774, 3.598, 16.35], [5.581, 6.387, 22.562], [9.141, 2.231, 18.771], [7.328, 9.158, 24.327], [3.475, 0.867, 16.95], [7.33, 3.909, 24.328], [7.179, 2.479, 20.28], [0.327, 3.909, 24.326], [0.33, 5.277, 22.852], [9.081, 7.862, 23.955], [9.081, 6.389, 22.565], [9.515, 10.336, 14.029], [9.052, 3.599, 20.273], [5.71, 10.348, 15.907], [8.704, 7.468, 14.711], [2.019, 7.311, 18.947], [2.027, 10.051, 18.62], [7.147, 2.129, 17.124], [2.022, 2.136, 18.898], [2.272, 4.868, 18.764], [2.098, 0.028, 14.426], [9.028, 10.23, 18.744], [0.22, 6.329, 19.04], [0.362, 9.084, 16.176], [3.077, 8.596, 16.285], [5.038, 2.476, 18.412], [9.237, 5.006, 18.858], [2.248, 6.644, 16.084], [6.983, 6.334, 14.255], [3.958, 6.561, 17.217], [1.859, 10.352, 16.358], [5.345, 5.372, 14.026], [3.688, 6.131, 19.057], [0.432, 5.088, 20.652], [8.091, 3.692, 16.162], [10.177, 8.511, 14.504], [0.763, 6.214, 17.097], [6.936, 0.113, 12.751], [7.935, 4.77, 14.494], [5.565, 10.398, 18.699], [8.408, 1.18, 13.382]]}, "run_times": ["melt and quench of 2 cells with the learned potential PET-MAD, 64 runs (172 atoms): 2,526 to 6,703 s each on 4 vCPUs (AMD EPYC, Intel Xeon).", "r²SCAN relaxation, 128 runs (172 atoms): 105 to 1,336 s each on 16 vCPUs (AMD EPYC, Intel Xeon).", "HSE06 single point, 4 runs (172 atoms): 536 to 884 s each on 16 vCPUs (AMD EPYC)."]}